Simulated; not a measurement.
{"kind": "a ferroelectric domain wall in a random alloy", "material": "Al₀.₈₃₃Sc₀.₀₈₃Y₀.₀₈₃N", "phase": "wurtzite (P6₃mc), whose non-polar parent has flat hexagonal layers. That phase is assumed, and needn't be the stable one, nor switch in practice", "condition": "on its own relaxed lattice", "wall": "180° wall on (10-10), the zigzag inversion boundary IDB*", "method": "Plane-wave PAW DFT at 0 K, with no applied field and no zero-point energy, in the DFT code, whose builds are named with the runs below. The main method is r²SCAN+rVV10, on whose forces the structures were relaxed. The periodic cell has 216 sites and two walls, and is 25 Å long. It holds one random arrangement (number 1), with the guests spread evenly over the planes, and its lattice is the single domain's, relaxed in the host's shape. The wall's energy is the mean of four walls, from two cells in which the domains have changed places, so that the alloy's local preference for either domain cancels. One wall was then put at four places, 2.8 Å apart, which climbing elastic bands join, with the wall held flat, so that all the rows of atoms in one plane reverse together. A wall that moves row by row meets lower barriers. The learned potential PET-MAD proposed starts and steps. It relaxed 6 shaken copies of each single domain, 11 of each place of the wall and several starting paths for each band, and DFT tried the lowest. A copy of a single domain in which a row had reversed wasn't counted, though in a rich alloy one can be lower. The values in r²SCAN, PBEsol, LDA and HSE06 are single points on the main method's structures, stretched as each one's lattice of the pure host is, which tend to agree better than separate relaxations would. In a rich alloy the pure host's stretch leaves the other methods under stress. The DFT code's energies are on a shifted 2×2×1 k-mesh, at a cutoff of 540 eV (510 in HSE06). Its search for lower electronic states was on for each of those points, which were closed shells, without spin.", "numerical_checks": "One arrangement in a small cell is only a sample. Along one series of AlScN the wall's energy strayed from a smooth trend by up to about 20%. Barriers hold only for the cell that is named, since in AlN eight lone defects' effects on one changed by 100% of their mean size, on average, in a cell of twice the area.", "series": ["The 180° wall on (10-10), the zigzag inversion boundary IDB*, in AlN alloyed with Sc and Y in the ratio 1:1, in arrangement 1, changing the share of its Al that is replaced", "The 180° wall on (10-10), the zigzag inversion boundary IDB*, in AlN with about 17% of its Al replaced, in arrangement 1, changing the guests"], "lab_check": "No measured barrier or binding energy was found, nor any directly measured wall energy, so those are unchecked. The main method met five of six marks on walls' structure and gap, which were set beforehand. At GaN's (10-10) wall one domain's Ga layers lie 7.5 pm along c from the other's N layers, against a measured 8 ± 1 (7% less), and the wall expands by 4.7 pm, against 0 ± 4, which is the miss (1.7% of the planes' spacing; Labat et al., doi:10.1021/acsnano.5b03857). That plane is lower than (11-20), as is seen. The gap there is unchanged within 0.4%, where luminescence suggests a fall of 0.55% (arXiv:1607.04036). That met its mark only barely, so small changes of a gap shouldn't be trusted. In GaN with 31% Sc, the steps between facing columns are 2% larger for the metals, and 15% smaller for N, than those imaged in a film that its authors modelled at that share (arXiv:2312.08645).", "wall_energy_mJ_per_m2": {"r²SCAN+rVV10": 197, "r²SCAN": 187, "PBEsol": 188, "LDA": 199, "HSE06": 185}, "mean_barrier_of_the_three_steps_in_both_directions_mJ_per_m2": {"r²SCAN+rVV10": 491, "r²SCAN": 491, "PBEsol": 445, "LDA": 467, "HSE06": 485}, "agreement": "The methods agree on the sign of the wall's energy, and span 7% of the largest value. The methods agree on the sign of the mean barrier to one step of the wall, and span 9% of the largest value.", "frame": "The wall lies in the xy plane, with the domain A above it and B below, and a step moves it upwards, so that B grows. From the non-polar parent, A's cations are shifted against its anions towards +x, and B's towards −x, and at a 90° wall both towards +z as well. A row is a line of atoms along x.", "steps": [{"band": 1, "cations_in_the_rows_that_reverse": {"Al": 10, "Sc": 1, "Y": 1}, "barrier_upwards_and_downwards_eV": {"r²SCAN+rVV10": [2.796, 2.541], "r²SCAN": [2.801, 2.554], "PBEsol": [2.549, 2.33], "LDA": [2.632, 2.392], "HSE06": [2.764, 2.538]}}, {"band": 2, "cations_in_the_rows_that_reverse": {"Al": 10, "Sc": 1, "Y": 1}, "barrier_upwards_and_downwards_eV": {"r²SCAN+rVV10": [3.035, 3.258], "r²SCAN": [3.044, 3.256], "PBEsol": [2.766, 2.957], "LDA": [2.858, 3.065], "HSE06": [2.997, 3.205]}}, {"band": 3, "cations_in_the_rows_that_reverse": {"Al": 10, "Sc": 1, "Y": 1}, "barrier_upwards_and_downwards_eV": {"r²SCAN+rVV10": [3.148, 3.041], "r²SCAN": [3.147, 3.043], "PBEsol": [2.863, 2.764], "LDA": [2.965, 2.866], "HSE06": [3.107, 2.995]}}], "in_r²SCAN+rVV10": {"lattice_Å": {"a": 3.201, "c": 5.046}, "shift_between_the_domains_as_a_share_of_the_pure_host's": 0.976, "wall's_area_in_the_cell_Å2": 96.9, "pure_host's_wall_energy_mJ_per_m2": 257, "bonds_and_charges": {"about": "An ion's neighbours are the counter-ions within 1.27 times the mean of its three shortest bonds.", "in_a_single_domain": {"Al": {"ions_by_number_of_neighbours": {"4": 90}, "shortest_mean_longest_bond_Å": [1.824, 1.906, 2.011], "least_and_most_Bader_charge": [2.48, 2.5]}, "N": {"least_and_most_Bader_charge": [-2.5, -1.99]}, "Sc": {"ions_by_number_of_neighbours": {"4": 8, "5": 1}, "shortest_mean_longest_bond_Å": [1.99, 2.088, 2.561], "least_and_most_Bader_charge": [1.85, 1.93]}, "Y": {"ions_by_number_of_neighbours": {"4": 9}, "shortest_mean_longest_bond_Å": [2.123, 2.188, 2.31], "least_and_most_Bader_charge": [1.94, 2.0]}}, "within_2.9_Å_of_the_walls": {"Al": {"ions_by_number_of_neighbours": {"4": 40}, "shortest_mean_longest_bond_Å": [1.821, 1.9, 2.041], "least_and_most_Bader_charge": [2.48, 2.5]}, "N": {"least_and_most_Bader_charge": [-2.51, -2.19]}, "Sc": {"ions_by_number_of_neighbours": {"4": 4}, "shortest_mean_longest_bond_Å": [2.045, 2.082, 2.292], "least_and_most_Bader_charge": [1.89, 1.91]}, "Y": {"ions_by_number_of_neighbours": {"4": 2, "5": 2}, "shortest_mean_longest_bond_Å": [2.122, 2.246, 2.709], "least_and_most_Bader_charge": [1.93, 2.01]}}}}, "gap_on_the_k-mesh,_which_misses_Γ,_in_a_single_domain_and_with_the_walls_eV": {"r²SCAN+rVV10": [4.21, 4.12], "HSE06": [5.11, 5.04]}, "structure_in_r²SCAN+rVV10": {"about": "The atoms within 2.9 Å of the plane where the domains were joined, in Å.", "cell": [[10.092, 0.0, 0.0], [0.0, 9.603, 0.0], [0.049, 1.569, 24.982]], "atoms": ["Al -0.372 6.269 -1.880", "N 2.793 6.386 -1.642", "Al -0.322 0.066 -1.891", "N 2.578 -0.038 -1.825", "Al -0.365 3.226 -1.843", "N 2.764 3.221 -1.865", "Al 4.683 6.361 -1.751", "N 7.842 6.108 -1.958", "Sc 4.693 0.012 -1.788", "N 7.879 0.212 -1.923", "Al 4.668 3.212 -1.870", "N 7.835 3.202 -1.879", "Al 2.098 7.961 -0.940", "N 0.057 7.967 -0.951", "Al 2.109 1.644 -1.019", "N 0.198 1.631 -0.988", "Al 2.233 4.769 -0.898", "N 0.296 4.772 -0.929", "Y 7.512 7.983 -0.880", "N 5.247 7.892 -0.829", "Al 7.254 1.685 -0.980", "N 5.323 1.744 -0.893", "Al 7.120 4.672 -1.036", "N 5.196 4.760 -0.977", "Al 0.339 7.977 0.998", "N 2.228 7.903 0.902", "Al 0.304 1.646 0.925", "N 2.207 1.737 0.840", "Al 0.435 4.773 0.986", "N 2.348 4.765 1.003", "Al 5.366 8.010 1.061", "N 7.249 8.153 1.281", "Al 5.440 1.625 0.980", "N 7.387 1.582 0.907", "Al 5.294 4.703 0.925", "N 7.176 4.498 0.791", "Sc 2.762 9.642 1.836", "N -0.185 9.621 1.880", "Al 2.872 3.164 1.834", "N -0.279 3.219 1.835", "Al 2.884 6.391 1.815", "N -0.038 6.370 1.888", "Al 7.935 9.726 1.904", "N 4.817 9.652 1.833", "Al 7.910 3.130 1.788", "N 4.770 3.152 1.885", "Y 7.851 6.197 1.908", "N 4.823 6.349 1.864"]}, "run_times": ["r²SCAN+rVV10 relaxation of the unit cell, with starts or steps proposed by the learned potential PET-MAD, and its Berry phases (4 atoms): 26 s on 8 vCPUs (AMD EPYC).", "r²SCAN+rVV10 relaxations and elastic bands of a clean wall in the DFT code, with starts or steps proposed by the learned potential PET-MAD (36 atoms): 259 s on 8 vCPUs (AMD EPYC).", "r²SCAN+rVV10 single points, with a search for lower electronic states (36 atoms): 39 s on 8 vCPUs (AMD EPYC).", "r²SCAN+rVV10 relaxations of the alloy's two single domains, in the DFT code, with starts or steps proposed by the learned potential PET-MAD (216 atoms): 434 s on 16 vCPUs (AMD EPYC).", "r²SCAN+rVV10 relaxations of the alloy with the wall at one place, in the DFT code, with starts or steps proposed by the learned potential PET-MAD, 5 runs (216 atoms): 205 to 294 s each on 16 vCPUs (AMD EPYC, Intel Xeon).", "r²SCAN+rVV10 elastic bands of one step of the wall, in the DFT code, with starts or steps proposed by the learned potential PET-MAD, 3 runs (216 atoms): 1,476 to 2,494 s each on 16 vCPUs (AMD EPYC).", "r²SCAN+rVV10 single points, with a search for lower electronic states (216 atoms): 1,677 s on 16 vCPUs (AMD EPYC).", "r²SCAN relaxation of the unit cell, with starts or steps proposed by the learned potential PET-MAD, and its Berry phases (4 atoms): 22 s on 8 vCPUs (AMD EPYC).", "r²SCAN single points, with a search for lower electronic states (216 atoms): 1,128 s on 16 vCPUs (AMD EPYC).", "PBEsol relaxation of the unit cell, with starts or steps proposed by the learned potential PET-MAD, and its Berry phases (4 atoms): 20 s on 8 vCPUs (AMD EPYC).", "PBEsol single points, with a search for lower electronic states (216 atoms): 311 s on 16 vCPUs (AMD EPYC).", "LDA relaxation of the unit cell, with starts or steps proposed by the learned potential PET-MAD, and its Berry phases (4 atoms): 17 s on 8 vCPUs (AMD EPYC).", "LDA single points, with a search for lower electronic states (216 atoms): 299 s on 16 vCPUs (AMD EPYC).", "HSE06 relaxation of the unit cell, with starts or steps proposed by the learned potential PET-MAD (4 atoms): 19 s on 8 vCPUs (AMD EPYC).", "HSE06 single points, with a search for lower electronic states (216 atoms): 172 s on one H200."]}